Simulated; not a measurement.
{"series": "Dopants on 2% of the Se sites of γ-InSe (3.4×10²⁰ cm⁻³)", "what_changes": "the dopant", "about": "These values are gathered from the members' own records, and the series may have further members that aren't given here. A pair of members is compared in the methods that have both. The methods disagree on it if two put it in opposite orders, each by more than any stated margin, and it's otherwise too close to tell if one is within that margin. Signs are counted likewise. A percentage is null where the mean size is within the margin. Agreement between methods doesn't show that they're right.", "quantities": [{"quantity": "free electrons for each dopant, with holes negative", "methods_and_checks": ["Plane-wave PAW calculations in VASP 6.6.1 (our patched build) of ordered supercells with the undoped lattice, on r²SCAN's structures (with rVV10 in a layered host), with no spin–orbit coupling. Our own script unfolds their bands onto the host's."], "members": [{"member": "N", "note": "It takes the site Se 3a, beside 3 In (in its layer's lower half, along z). Another site or form lies close, and the other methods might prefer it. In r²SCAN, TASK and LAK it has a moment. In r²SCAN, TASK and LAK its carriers are neither clearly free nor clearly bound. In r²SCAN, TASK and LAK a band edge isn't well defined."}, {"member": "P", "note": "It takes the site Se 3a, beside 3 In (in its layer's lower half, along z). Another site or form lies close, and the other methods might prefer it. In TASK it mixes so much with the band that its mass is rough.", "r²SCAN": -1.0, "TASK": -1.0, "LAK": -1.0}, {"member": "Cl", "note": "It takes the site Se 3a, beside 3 In (in its layer's upper half, along z).", "r²SCAN": 1.0, "TASK": 1.0, "LAK": 1.0}, {"member": "As", "note": "It takes the site Se 3a, beside 3 In (in its layer's lower half, along z). Another site or form lies close, and the other methods might prefer it. In TASK and LAK it mixes so much with the band that its mass is rough.", "r²SCAN": -1.0, "TASK": -1.0, "LAK": -1.0}, {"member": "Br", "note": "It takes the site Se 3a, beside 3 In (in its layer's upper half, along z). Another site or form lies close, and the other methods might prefer it.", "r²SCAN": 1.0, "TASK": 1.0, "LAK": 1.0}], "agreement": {"margin": 0.15, "all methods": {"on_each_member's_sign": {"agree": 4, "disagree": 0}, "on_each_pair's_order": {"agree": 4, "disagree": 0, "too_close_to_tell": 2}}, "TASK against r²SCAN": {"on_each_member's_sign": {"agree": 4, "disagree": 0}, "on_each_pair's_order": {"agree": 4, "disagree": 0, "too_close_to_tell": 2}, "mean_difference": 0.0, "mean_absolute_difference_as_percent_of_the_mean_size": 0.0, "mean_absolute_difference_in_changes_between_members_as_percent_of_their_mean_size": 0.0}, "LAK against r²SCAN": {"on_each_member's_sign": {"agree": 4, "disagree": 0}, "on_each_pair's_order": {"agree": 4, "disagree": 0, "too_close_to_tell": 2}, "mean_difference": 0.0, "mean_absolute_difference_as_percent_of_the_mean_size": 0.0, "mean_absolute_difference_in_changes_between_members_as_percent_of_their_mean_size": 0.0}}}, {"quantity": "the change in the gap between the host's band edges, at the undoped lattice, in eV", "methods_and_checks": ["Plane-wave PAW calculations in VASP 6.6.1 (our patched build) of ordered supercells with the undoped lattice, on r²SCAN's structures (with rVV10 in a layered host), with no spin–orbit coupling. Our own script unfolds their bands onto the host's. None of these functionals has the carriers' dynamical screening, which narrows a real doped crystal's gap, and only the hybrid has part of their exchange. The gap's narrowing by carriers missed our check: for Si in β-Ga₂O₃ and Zn in GaAs, HSE06 gave only about 12% of that inferred from measurements, and the meta-GGAs about 5%. For 11 isovalent dopants in tetrahedral hosts and In₂O₃, HSE06's change of gap, with the lattice free, always had the measured sign, and a median error of 0.02 eV, or 18% (15 to 34% in the meta-GGAs). It missed our check on the differences between one host's dopants. The array's shape matters. For 147 dopants in two shapes of cell, scaled to one concentration, r²SCAN's change of gap differed by a median of 0.012 eV (28% of it), and for one in ten by over 0.04 eV, or more than its own size. The edges are the host's own, at Z and at Z, and each is the mean of any states that the dopant splits, at one k-point of the cell. Its own states, a split-off one or another valley may lie further into the gap."], "members": [{"member": "N", "note": "It takes the site Se 3a, beside 3 In (in its layer's lower half, along z). Another site or form lies close, and the other methods might prefer it. In r²SCAN, TASK and LAK it has a moment. In r²SCAN, TASK and LAK its carriers are neither clearly free nor clearly bound. In r²SCAN, TASK and LAK a band edge isn't well defined."}, {"member": "P", "note": "It takes the site Se 3a, beside 3 In (in its layer's lower half, along z). Another site or form lies close, and the other methods might prefer it. In TASK it mixes so much with the band that its mass is rough.", "r²SCAN": -0.053, "TASK": -0.063, "LAK": -0.058}, {"member": "Cl", "note": "It takes the site Se 3a, beside 3 In (in its layer's upper half, along z).", "r²SCAN": -0.021, "TASK": -0.03, "LAK": -0.031}, {"member": "As", "note": "It takes the site Se 3a, beside 3 In (in its layer's lower half, along z). Another site or form lies close, and the other methods might prefer it. In TASK and LAK it mixes so much with the band that its mass is rough.", "r²SCAN": -0.057, "TASK": -0.07, "LAK": -0.066}, {"member": "Br", "note": "It takes the site Se 3a, beside 3 In (in its layer's upper half, along z). Another site or form lies close, and the other methods might prefer it.", "r²SCAN": -0.012, "TASK": -0.022, "LAK": -0.016}], "agreement": {"margin": 0.01, "all methods": {"on_each_member's_sign": {"agree": 4, "disagree": 0}, "on_each_pair's_order": {"agree": 4, "disagree": 0, "too_close_to_tell": 2}}, "TASK against r²SCAN": {"on_each_member's_sign": {"agree": 4, "disagree": 0}, "on_each_pair's_order": {"agree": 4, "disagree": 0, "too_close_to_tell": 2}, "mean_difference": -0.0105, "mean_absolute_difference_as_percent_of_the_mean_size": 29.4, "mean_absolute_difference_in_changes_between_members_as_percent_of_their_mean_size": 7.2}, "LAK against r²SCAN": {"on_each_member's_sign": {"agree": 4, "disagree": 0}, "on_each_pair's_order": {"agree": 4, "disagree": 0, "too_close_to_tell": 2}, "mean_difference": -0.007, "mean_absolute_difference_as_percent_of_the_mean_size": 19.6, "mean_absolute_difference_in_changes_between_members_as_percent_of_their_mean_size": 13.2}}}, {"quantity": "the change in the gap once the lattice is free, in eV", "methods_and_checks": ["Plane-wave PAW calculations in VASP 6.6.1 (our patched build) of ordered supercells with the undoped lattice, on r²SCAN's structures (with rVV10 in a layered host), with no spin–orbit coupling. Our own script unfolds their bands onto the host's. None of these functionals has the carriers' dynamical screening, which narrows a real doped crystal's gap, and only the hybrid has part of their exchange. The gap's narrowing by carriers missed our check: for Si in β-Ga₂O₃ and Zn in GaAs, HSE06 gave only about 12% of that inferred from measurements, and the meta-GGAs about 5%. For 11 isovalent dopants in tetrahedral hosts and In₂O₃, HSE06's change of gap, with the lattice free, always had the measured sign, and a median error of 0.02 eV, or 18% (15 to 34% in the meta-GGAs). It missed our check on the differences between one host's dopants. The array's shape matters. For 147 dopants in two shapes of cell, scaled to one concentration, r²SCAN's change of gap differed by a median of 0.012 eV (28% of it), and for one in ten by over 0.04 eV, or more than its own size. The edges are the host's own, at Z and at Z, and each is the mean of any states that the dopant splits, at one k-point of the cell. Its own states, a split-off one or another valley may lie further into the gap. To that is added the undoped host's change of gap, in r²SCAN+rVV10, under the strain that would free the doped cell."], "members": [{"member": "N", "note": "It takes the site Se 3a, beside 3 In (in its layer's lower half, along z). Another site or form lies close, and the other methods might prefer it. In r²SCAN, TASK and LAK it has a moment. In r²SCAN, TASK and LAK its carriers are neither clearly free nor clearly bound. In r²SCAN, TASK and LAK a band edge isn't well defined."}, {"member": "P", "note": "It takes the site Se 3a, beside 3 In (in its layer's lower half, along z). Another site or form lies close, and the other methods might prefer it. In TASK it mixes so much with the band that its mass is rough.", "r²SCAN": -0.127, "TASK": -0.137, "LAK": -0.132}, {"member": "As", "note": "It takes the site Se 3a, beside 3 In (in its layer's lower half, along z). Another site or form lies close, and the other methods might prefer it. In TASK and LAK it mixes so much with the band that its mass is rough.", "r²SCAN": -0.136, "TASK": -0.15, "LAK": -0.145}], "agreement": {"margin": 0.01, "all methods": {"on_each_member's_sign": {"agree": 2, "disagree": 0}, "on_each_pair's_order": {"agree": 0, "disagree": 0, "too_close_to_tell": 1}}, "TASK against r²SCAN": {"on_each_member's_sign": {"agree": 2, "disagree": 0}, "on_each_pair's_order": {"agree": 0, "disagree": 0, "too_close_to_tell": 1}, "mean_difference": -0.012, "mean_absolute_difference_as_percent_of_the_mean_size": 9.1, "mean_absolute_difference_in_changes_between_members_as_percent_of_their_mean_size": null}, "LAK against r²SCAN": {"on_each_member's_sign": {"agree": 2, "disagree": 0}, "on_each_pair's_order": {"agree": 0, "disagree": 0, "too_close_to_tell": 1}, "mean_difference": -0.007, "mean_absolute_difference_as_percent_of_the_mean_size": 5.3, "mean_absolute_difference_in_changes_between_members_as_percent_of_their_mean_size": null}}}, {"quantity": "the lattice's mean linear strain over the dopants' density, in Å³", "methods_and_checks": ["r²SCAN+rVV10 in VASP 6.6.1 (our patched build): the stress of an ordered supercell, relaxed at the undoped lattice, over the host's stiffness. Against measured lattices, for 17 dopants in Si, Ge, diamond, GaAs, GaSb and two oxides, the median error in the strain over the dopants' density was 0.25 Å³, or 9%, with every sign right, which passed our check. In those oxides, Nb's in SrTiO₃ was 1% too large, and Sn's in In₂O₃ 37% too small. It has no layered host."], "members": [{"member": "N", "note": "It takes the site Se 3a, beside 3 In (in its layer's lower half, along z). Another site or form lies close, and the other methods might prefer it. In r²SCAN, TASK and LAK it has a moment. In r²SCAN, TASK and LAK its carriers are neither clearly free nor clearly bound. In r²SCAN, TASK and LAK a band edge isn't well defined.", "r²SCAN+rVV10": -7.23}, {"member": "P", "note": "It takes the site Se 3a, beside 3 In (in its layer's lower half, along z). Another site or form lies close, and the other methods might prefer it. In TASK it mixes so much with the band that its mass is rough.", "r²SCAN+rVV10": -4.71}, {"member": "As", "note": "It takes the site Se 3a, beside 3 In (in its layer's lower half, along z). Another site or form lies close, and the other methods might prefer it. In TASK and LAK it mixes so much with the band that its mass is rough.", "r²SCAN+rVV10": -2.85}]}, {"quantity": "the strain across c over the dopants' density, in Å³", "methods_and_checks": ["r²SCAN+rVV10 in VASP 6.6.1 (our patched build): the stress of an ordered supercell, relaxed at the undoped lattice, over the host's stiffness. Against measured lattices, for 17 dopants in Si, Ge, diamond, GaAs, GaSb and two oxides, the median error in the strain over the dopants' density was 0.25 Å³, or 9%, with every sign right, which passed our check. In those oxides, Nb's in SrTiO₃ was 1% too large, and Sn's in In₂O₃ 37% too small. It has no layered host."], "members": [{"member": "N", "note": "It takes the site Se 3a, beside 3 In (in its layer's lower half, along z). Another site or form lies close, and the other methods might prefer it. In r²SCAN, TASK and LAK it has a moment. In r²SCAN, TASK and LAK its carriers are neither clearly free nor clearly bound. In r²SCAN, TASK and LAK a band edge isn't well defined.", "r²SCAN+rVV10": -6.68}, {"member": "P", "note": "It takes the site Se 3a, beside 3 In (in its layer's lower half, along z). Another site or form lies close, and the other methods might prefer it. In TASK it mixes so much with the band that its mass is rough.", "r²SCAN+rVV10": 5.36}, {"member": "As", "note": "It takes the site Se 3a, beside 3 In (in its layer's lower half, along z). Another site or form lies close, and the other methods might prefer it. In TASK and LAK it mixes so much with the band that its mass is rough.", "r²SCAN+rVV10": 7.16}]}, {"quantity": "the strain along c over the dopants' density, in Å³", "methods_and_checks": ["r²SCAN+rVV10 in VASP 6.6.1 (our patched build): the stress of an ordered supercell, relaxed at the undoped lattice, over the host's stiffness. Against measured lattices, for 17 dopants in Si, Ge, diamond, GaAs, GaSb and two oxides, the median error in the strain over the dopants' density was 0.25 Å³, or 9%, with every sign right, which passed our check. In those oxides, Nb's in SrTiO₃ was 1% too large, and Sn's in In₂O₃ 37% too small. It has no layered host."], "members": [{"member": "N", "note": "It takes the site Se 3a, beside 3 In (in its layer's lower half, along z). Another site or form lies close, and the other methods might prefer it. In r²SCAN, TASK and LAK it has a moment. In r²SCAN, TASK and LAK its carriers are neither clearly free nor clearly bound. In r²SCAN, TASK and LAK a band edge isn't well defined.", "r²SCAN+rVV10": -8.32}, {"member": "P", "note": "It takes the site Se 3a, beside 3 In (in its layer's lower half, along z). Another site or form lies close, and the other methods might prefer it. In TASK it mixes so much with the band that its mass is rough.", "r²SCAN+rVV10": -24.86}, {"member": "As", "note": "It takes the site Se 3a, beside 3 In (in its layer's lower half, along z). Another site or form lies close, and the other methods might prefer it. In TASK and LAK it mixes so much with the band that its mass is rough.", "r²SCAN+rVV10": -22.87}]}, {"quantity": "the holes' optical mass, in free electron masses", "methods_and_checks": ["Plane-wave PAW calculations in VASP 6.6.1 (our patched build) of ordered supercells with the undoped lattice, on r²SCAN's structures (with rVV10 in a layered host), with no spin–orbit coupling. Our own script unfolds their bands onto the host's. The masses missed our check against measured plasma energies: for 10 pairs of host and dopant, HSE06's median error was 32%, and the meta-GGAs' 19 to 34%. In HSE06, Mo in In₂O₃ got no mass, and counts as a miss. P in Ge was within 1%, Sn in In₂O₃ about 10% too light, C in GaAs 45% too heavy, and Nb in SrTiO₃ 65% too light. Two labs' masses for Al in ZnO themselves differ by a factor of 1.8. Between two shapes of cell, for 120 donors and acceptors in r²SCAN, the dopant's effect on the Fermi level differed by a median of 0.006 eV (2% of its depth), and for one in ten by over 0.04 eV (9%). Its effect on the mass differed by under 4% of the mass for nine in ten."], "members": [{"member": "P", "note": "It takes the site Se 3a, beside 3 In (in its layer's lower half, along z). Another site or form lies close, and the other methods might prefer it. In TASK it mixes so much with the band that its mass is rough.", "r²SCAN": 0.495, "TASK": 0.546, "LAK": 0.518}, {"member": "As", "note": "It takes the site Se 3a, beside 3 In (in its layer's lower half, along z). Another site or form lies close, and the other methods might prefer it. In TASK and LAK it mixes so much with the band that its mass is rough.", "r²SCAN": 0.494, "TASK": 0.545, "LAK": 0.519}], "agreement": {"margin": 0.04, "all methods": {"on_each_member's_sign": {"agree": 2, "disagree": 0}, "on_each_pair's_order": {"agree": 0, "disagree": 0, "too_close_to_tell": 1}}, "TASK against r²SCAN": {"on_each_member's_sign": {"agree": 2, "disagree": 0}, "on_each_pair's_order": {"agree": 0, "disagree": 0, "too_close_to_tell": 1}, "mean_difference": 0.051, "mean_absolute_difference_as_percent_of_the_mean_size": 10.3, "mean_absolute_difference_in_changes_between_members_as_percent_of_their_mean_size": null}, "LAK against r²SCAN": {"on_each_member's_sign": {"agree": 2, "disagree": 0}, "on_each_pair's_order": {"agree": 0, "disagree": 0, "too_close_to_tell": 1}, "mean_difference": 0.024, "mean_absolute_difference_as_percent_of_the_mean_size": 4.9, "mean_absolute_difference_in_changes_between_members_as_percent_of_their_mean_size": null}}}, {"quantity": "the holes' optical mass over that of the undoped host's rigid bands with as many, less one, in %", "methods_and_checks": ["Plane-wave PAW calculations in VASP 6.6.1 (our patched build) of ordered supercells with the undoped lattice, on r²SCAN's structures (with rVV10 in a layered host), with no spin–orbit coupling. Our own script unfolds their bands onto the host's. Between two shapes of cell, for 120 donors and acceptors in r²SCAN, the dopant's effect on the Fermi level differed by a median of 0.006 eV (2% of its depth), and for one in ten by over 0.04 eV (9%). Its effect on the mass differed by under 4% of the mass for nine in ten."], "members": [{"member": "P", "note": "It takes the site Se 3a, beside 3 In (in its layer's lower half, along z). Another site or form lies close, and the other methods might prefer it. In TASK it mixes so much with the band that its mass is rough.", "r²SCAN": 2.0, "TASK": 4.0, "LAK": 3.0}, {"member": "As", "note": "It takes the site Se 3a, beside 3 In (in its layer's lower half, along z). Another site or form lies close, and the other methods might prefer it. In TASK and LAK it mixes so much with the band that its mass is rough.", "r²SCAN": 1.0, "TASK": 4.0, "LAK": 3.0}], "agreement": {"margin": 8.0, "all methods": {"on_each_member's_sign": {"agree": 0, "disagree": 0, "too_close_to_tell": 2}, "on_each_pair's_order": {"agree": 0, "disagree": 0, "too_close_to_tell": 1}}, "TASK against r²SCAN": {"on_each_member's_sign": {"agree": 0, "disagree": 0, "too_close_to_tell": 2}, "on_each_pair's_order": {"agree": 0, "disagree": 0, "too_close_to_tell": 1}, "mean_difference": 2.5, "mean_absolute_difference_as_percent_of_the_mean_size": null, "mean_absolute_difference_in_changes_between_members_as_percent_of_their_mean_size": null}, "LAK against r²SCAN": {"on_each_member's_sign": {"agree": 0, "disagree": 0, "too_close_to_tell": 2}, "on_each_pair's_order": {"agree": 0, "disagree": 0, "too_close_to_tell": 1}, "mean_difference": 1.5, "mean_absolute_difference_as_percent_of_the_mean_size": null, "mean_absolute_difference_in_changes_between_members_as_percent_of_their_mean_size": null}}}, {"quantity": "the scattering potential for holes, in eV Å³", "methods_and_checks": ["Plane-wave PAW calculations in VASP 6.6.1 (our patched build) of ordered supercells with the undoped lattice, on r²SCAN's structures (with rVV10 in a layered host), with no spin–orbit coupling. Our own script unfolds their bands onto the host's. The array folds host states near the valence edge onto each other, and the dopant's self-consistent potential mixes them. The scattering potential is the root-mean-square matrix element between those that first become nearly level, about 0.27 eV from the edge and 0.62 Å⁻¹ apart, times the cell's volume. Where a second band is nearly level at the same wavevector, the mean includes the element with it too, which may be zero by symmetry. In the Born approximation the rate of scattering between them goes as its square. It isn't a mobility, and says nothing of scattering between other states. It's left out where the dopant mixes them strongly with further levels. It hasn't been checked against measurements."], "members": [{"member": "P", "note": "It takes the site Se 3a, beside 3 In (in its layer's lower half, along z). Another site or form lies close, and the other methods might prefer it. In TASK it mixes so much with the band that its mass is rough.", "r²SCAN": 220.0, "TASK": 260.0, "LAK": 240.0}, {"member": "As", "note": "It takes the site Se 3a, beside 3 In (in its layer's lower half, along z). Another site or form lies close, and the other methods might prefer it. In TASK and LAK it mixes so much with the band that its mass is rough.", "r²SCAN": 240.0, "TASK": 280.0, "LAK": 260.0}], "agreement": {"margin": 10.0, "all methods": {"on_each_member's_sign": {"agree": 2, "disagree": 0}, "on_each_pair's_order": {"agree": 1, "disagree": 0}}, "TASK against r²SCAN": {"on_each_member's_sign": {"agree": 2, "disagree": 0}, "on_each_pair's_order": {"agree": 1, "disagree": 0}, "mean_difference": 40.0, "mean_absolute_difference_as_percent_of_the_mean_size": 17.4, "mean_absolute_difference_in_changes_between_members_as_percent_of_their_mean_size": 0.0}, "LAK against r²SCAN": {"on_each_member's_sign": {"agree": 2, "disagree": 0}, "on_each_pair's_order": {"agree": 1, "disagree": 0}, "mean_difference": 20.0, "mean_absolute_difference_as_percent_of_the_mean_size": 8.7, "mean_absolute_difference_in_changes_between_members_as_percent_of_their_mean_size": 0.0}}}, {"quantity": "the electrons' optical mass, in free electron masses", "methods_and_checks": ["Plane-wave PAW calculations in VASP 6.6.1 (our patched build) of ordered supercells with the undoped lattice, on r²SCAN's structures (with rVV10 in a layered host), with no spin–orbit coupling. Our own script unfolds their bands onto the host's. The masses missed our check against measured plasma energies: for 10 pairs of host and dopant, HSE06's median error was 32%, and the meta-GGAs' 19 to 34%. In HSE06, Mo in In₂O₃ got no mass, and counts as a miss. P in Ge was within 1%, Sn in In₂O₃ about 10% too light, C in GaAs 45% too heavy, and Nb in SrTiO₃ 65% too light. Two labs' masses for Al in ZnO themselves differ by a factor of 1.8. Between two shapes of cell, for 120 donors and acceptors in r²SCAN, the dopant's effect on the Fermi level differed by a median of 0.006 eV (2% of its depth), and for one in ten by over 0.04 eV (9%). Its effect on the mass differed by under 4% of the mass for nine in ten."], "members": [{"member": "Cl", "note": "It takes the site Se 3a, beside 3 In (in its layer's upper half, along z).", "r²SCAN": 0.332, "TASK": 0.402, "LAK": 0.343}, {"member": "Br", "note": "It takes the site Se 3a, beside 3 In (in its layer's upper half, along z). Another site or form lies close, and the other methods might prefer it.", "r²SCAN": 0.33, "TASK": 0.383, "LAK": 0.331}], "agreement": {"margin": 0.03, "all methods": {"on_each_member's_sign": {"agree": 2, "disagree": 0}, "on_each_pair's_order": {"agree": 0, "disagree": 0, "too_close_to_tell": 1}}, "TASK against r²SCAN": {"on_each_member's_sign": {"agree": 2, "disagree": 0}, "on_each_pair's_order": {"agree": 0, "disagree": 0, "too_close_to_tell": 1}, "mean_difference": 0.0615, "mean_absolute_difference_as_percent_of_the_mean_size": 18.6, "mean_absolute_difference_in_changes_between_members_as_percent_of_their_mean_size": null}, "LAK against r²SCAN": {"on_each_member's_sign": {"agree": 2, "disagree": 0}, "on_each_pair's_order": {"agree": 0, "disagree": 0, "too_close_to_tell": 1}, "mean_difference": 0.006, "mean_absolute_difference_as_percent_of_the_mean_size": 1.8, "mean_absolute_difference_in_changes_between_members_as_percent_of_their_mean_size": null}}}, {"quantity": "the electrons' optical mass over that of the undoped host's rigid bands with as many, less one, in %", "methods_and_checks": ["Plane-wave PAW calculations in VASP 6.6.1 (our patched build) of ordered supercells with the undoped lattice, on r²SCAN's structures (with rVV10 in a layered host), with no spin–orbit coupling. Our own script unfolds their bands onto the host's. Between two shapes of cell, for 120 donors and acceptors in r²SCAN, the dopant's effect on the Fermi level differed by a median of 0.006 eV (2% of its depth), and for one in ten by over 0.04 eV (9%). Its effect on the mass differed by under 4% of the mass for nine in ten."], "members": [{"member": "Cl", "note": "It takes the site Se 3a, beside 3 In (in its layer's upper half, along z).", "r²SCAN": 6.0, "TASK": 11.0, "LAK": 7.0}, {"member": "Br", "note": "It takes the site Se 3a, beside 3 In (in its layer's upper half, along z). Another site or form lies close, and the other methods might prefer it.", "r²SCAN": 5.0, "TASK": 6.0, "LAK": 3.0}], "agreement": {"margin": 8.0, "all methods": {"on_each_member's_sign": {"agree": 0, "disagree": 0, "too_close_to_tell": 2}, "on_each_pair's_order": {"agree": 0, "disagree": 0, "too_close_to_tell": 1}}, "TASK against r²SCAN": {"on_each_member's_sign": {"agree": 0, "disagree": 0, "too_close_to_tell": 2}, "on_each_pair's_order": {"agree": 0, "disagree": 0, "too_close_to_tell": 1}, "mean_difference": 3.0, "mean_absolute_difference_as_percent_of_the_mean_size": null, "mean_absolute_difference_in_changes_between_members_as_percent_of_their_mean_size": null}, "LAK against r²SCAN": {"on_each_member's_sign": {"agree": 0, "disagree": 0, "too_close_to_tell": 2}, "on_each_pair's_order": {"agree": 0, "disagree": 0, "too_close_to_tell": 1}, "mean_difference": -0.5, "mean_absolute_difference_as_percent_of_the_mean_size": null, "mean_absolute_difference_in_changes_between_members_as_percent_of_their_mean_size": null}}}, {"quantity": "the scattering potential for electrons, in eV Å³", "methods_and_checks": ["Plane-wave PAW calculations in VASP 6.6.1 (our patched build) of ordered supercells with the undoped lattice, on r²SCAN's structures (with rVV10 in a layered host), with no spin–orbit coupling. Our own script unfolds their bands onto the host's. The array folds host states near the conduction edge onto each other, and the dopant's self-consistent potential mixes them. The scattering potential is the root-mean-square matrix element between those that first become nearly level, about 0.73 eV from the edge and 0.76 Å⁻¹ apart, times the cell's volume. Where a second band is nearly level at the same wavevector, the mean includes the element with it too, which may be zero by symmetry. In the Born approximation the rate of scattering between them goes as its square. It isn't a mobility, and says nothing of scattering between other states. It's left out where the dopant mixes them strongly with further levels. It hasn't been checked against measurements."], "members": [{"member": "Cl", "note": "It takes the site Se 3a, beside 3 In (in its layer's upper half, along z).", "r²SCAN": 100.0, "LAK": 110.0}, {"member": "Br", "note": "It takes the site Se 3a, beside 3 In (in its layer's upper half, along z). Another site or form lies close, and the other methods might prefer it.", "r²SCAN": 82.0, "TASK": 76.0, "LAK": 87.0}], "agreement": {"margin": 10.0, "all methods": {"on_each_member's_sign": {"agree": 2, "disagree": 0}, "on_each_pair's_order": {"agree": 1, "disagree": 0}}, "LAK against r²SCAN": {"on_each_member's_sign": {"agree": 2, "disagree": 0}, "on_each_pair's_order": {"agree": 1, "disagree": 0}, "mean_difference": 7.5, "mean_absolute_difference_as_percent_of_the_mean_size": 8.2, "mean_absolute_difference_in_changes_between_members_as_percent_of_their_mean_size": 27.8}}}]}